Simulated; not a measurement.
{"formula": "Mg3TeO6", "space_group": "R3", "property": "point defect", "of": {"defect": "Mg on Te's site"}, "method": {"name": "HSE06 supercell at one k-point, with the atoms held where r²SCAN left them after a search in PBEsol, and corrected for its size", "program": "VASP 6.6.1, with our DFT code for the band gap and the permittivities, and pydefect 0.10.1 for the correction", "known_error": "This sort of defect wasn't checked systematically, but donors' levels deeper than 0.1 eV were 0.3 eV from measured ones on average, and anion vacancies' 0.5 eV; it binds localised holes less deeply than our study in r²SCAN, by up to 2 eV in the widest gaps."}, "notes": ["Charges from +2 to −4 were calculated, in a supercell of 80 atoms whose images lie 10.3 Å apart. There, at one mean-value k-point, away from Γ, VASP relaxed 28 defect structures with PBEsol, and then, with r²SCAN, the best at each charge that the defect held. A relaxation stops, often at its first step in the second functional, once it is predicted to gain under 4 meV more in the first or 8 meV in the second, and that gain is counted. One that runs out of steps may have up to 50 meV left. The size correction (after Kumagai and Oba) uses a static permittivity of 8.3 to 10.4 by axis.", "VASP then ran HSE06 on seven of the defect's structures and on the perfect cell, with the atoms held. Those are the states that were stable in r²SCAN or might become so, and the hybrid hasn't tested any other charge. The valence-band top is the perfect cell's highest level, moved by r²SCAN's step from its k-point to the true top, and the gap of 5.0 eV is HSE06's by our DFT code. These values leave out spin–orbit coupling, which hardly changes the ground state's gap.", "Each charge's spin was chosen at a k-point that splits degenerate levels, and in PBEsol unless another came close there, so a higher one may be the true one. Only the nearest neighbours are listed, so longer bonds may be left out.", "The remaining notes are on the crystal's structure and ground state.", "The gap in r²SCAN is typically 20 to 30% too narrow, by our tests."], "caution": "Some of these results are doubtful; see the notes after them.", "values": {"host_band_gap_eV": 5.04, "stable_charges": null, "transition_levels": [{"charges": "+2/+1", "above_valence_band_eV": null, "below_conduction_band_eV": null}, {"charges": "+1/0", "above_valence_band_eV": null, "below_conduction_band_eV": null}, {"charges": "0/-1", "above_valence_band_eV": null, "below_conduction_band_eV": null}, {"charges": "-1/-2", "above_valence_band_eV": null, "below_conduction_band_eV": null}, {"charges": "-2/-3", "above_valence_band_eV": null, "below_conduction_band_eV": null}, {"charges": "-3/-4", "above_valence_band_eV": 4.2, "below_conduction_band_eV": 0.84}]}, "structure": {"cell": {"a": 5.146, "c": 13.839}, "sites": [["Mg", "3a", 0, 0, 0], ["Mg", "3a", 0, 0, 0.2104], ["Mg", "3a", 0, 0, 0.4938], ["Te", "3a", 0, 0, 0.6991], ["O", "9b", 0.0352, 0.6983, 0.7698], ["O", "9b", 0.0451, 0.372, 0.2761]], "relaxed_in": "r²SCAN", "starting_structure": "a calculated one from the Open Quantum Materials Database"}, "ground_state": {"method": "r²SCAN", "program": "our DFT code", "energy_above_hull_meV_per_atom": 10, "magnetic_order": "none"}, "notes_on_the_results": {"notes": ["The study in r²SCAN has these doubts. At a charge of +1, but for the move of the valence-band top to HSE06's, holes are bound hardly more deeply than in the perfect crystal, if at all, and may lie on the host. So that charge isn't counted. At a charge of −2 the second hole comes out 1.85 eV less deep than the first, but from plain r²SCAN, which tends to spread such carriers. So that charge may well lie lower, and its energy and levels aren't settled. That charge may be the lowest in mid-gap, so the energy there isn't settled. By this method a hole also traps itself in the perfect crystal, by 0.99 eV, so no more than the rest of its depth binds it to the defect. Whether a charge more positive than −2 is stable isn't known, since that turns on an energy that this method can't give. The hybrid ran only on its structures, so a level beside a charge of +1 and −2 isn't settled here either.", "As the Fermi level rises through the gap, the defect's charge seems to go from +2 to +1, then 0, then −1, then −2, then −3, then −4. (+2/+1) isn't settled, and came out 0.90 eV above the valence-band top and 4.13 eV below the conduction-band bottom. (+1/0) isn't settled, and came out 1.23 eV above the valence-band top and 3.81 eV below the conduction-band bottom. (0/−1) isn't settled, and came out 2.03 eV above the valence-band top and 3.00 eV below the conduction-band bottom. (−1/−2) isn't settled, and came out 2.28 eV above the valence-band top and 2.76 eV below the conduction-band bottom. (−2/−3) isn't settled, and came out 3.37 eV above the valence-band top and 1.67 eV below the conduction-band bottom. (−3/−4) lies 4.20 eV above the valence-band top and 0.84 eV below the conduction-band bottom.", "Counting from the valence-band top, the study from r²SCAN's energies, in the same gap, has (+2/+1) at 0.85 eV; (+1/0) at 1.30 eV; (0/−1) at 2.03 eV; (−1/−2) at 2.60 eV; (−2/−3) unsettled at 3.02 eV; (−3/−4) at 4.87 eV. That study's energy at a charge of −3 isn't plain r²SCAN's, whose self-interaction tends to spread a carrier. The trapped hole's energy is taken from its orbital, as calculated in the same structure without that carrier. Not all of that study's levels are settled.", "At a charge of −4, it has 6 O at 2.03 to 2.15 Å, where Te had 6 O at 1.92 to 1.95 Å. At a charge of −3, with one unpaired electron and 76% of the atoms' spin on one O, it has 5 O at 1.95 to 2.12 Å, where Te had 6 O at 1.92 to 1.95 Å (of which 1 O is now 2.41 Å away). At a charge of −2, with two unpaired electrons and 83% of the atoms' spin on three O, it has 6 O at 1.97 to 2.28 Å, where Te had 6 O at 1.92 to 1.95 Å, and lies 0.3 Å off the site. At a charge of −1, with three unpaired electrons and 93% of the atoms' spin on six O, it has 6 O at 1.97 to 2.18 Å, where Te had 6 O at 1.92 to 1.95 Å. At a charge of 0, with four unpaired electrons and 91% of the atoms' spin on six O, it has 6 O at 1.98 to 2.27 Å, where Te had 6 O at 1.92 to 1.95 Å.", "With self-interaction taken out, the study in r²SCAN traps a hole 4.87 eV from the valence-band top, at a charge of −3. Methods can differ by half an eV or more on such a carrier, even on one structure.", "At a charge of −4 at least one starting structure didn't settle, or rearranged the whole cell, and is left out.", "In the study in r²SCAN, the last electron at a charge of −4 is bound hardly more deeply, if at all, than one that traps itself in the perfect crystal, which gains 0.63 eV with its self-interaction avoided. So it may belong or pass to the host, and that charge may not be stable. HSE06 often makes so wide a gap too narrow, by a few tenths of an eV or, in the widest, by over 2 eV, so levels may lie further from one edge or both than is given, and one just inside the true gap may be missed.", "The remaining notes are on the crystal's structure and ground state.", "The crystal lies 10 meV per atom above another structure of this formula, one from the Materials Project in space group R-3."]}, "run_times": {"this_property": ["Our DFT code, r²SCAN single point (10 atoms, 98 k-points): 8 s on 4 vCPUs (Intel Xeon).", "Our DFT code, HSE06 single point with band energies (10 atoms, 4×4×4 k-mesh, bands at 2 k-points): 26 s on 16 vCPUs (Intel Xeon).", "Our DFT code, r²SCAN single point with band energies (10 atoms, 6×6×6 k-mesh, bands at 4 k-points): 10 s on 4 vCPUs (Intel Xeon).", "Our DFT code, r²SCAN DFPT Γ-point phonons, permittivity and Born charges with their ground state (10 atoms, 98 k-points, further k-points of its own for the field's response): 26 s on 16 vCPUs (Intel Xeon).", "pydefect, finite-size charge corrections, 41 runs: 1 to 4 s each on 4 vCPUs, summing to 96 s.", "Its runs, timed or not, include those on the perfect crystal, and the semilocal search for the defect's structures."]}}